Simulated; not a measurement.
{"material": "amorphous Ca₇₀Ti₂₀La₁₀", "nominal_atomic_percent": {"Ca": 70.0, "La": 10.0, "Ti": 20.0}, "how_its_cells_were_made": "The learned potential PET-MAD-S 1.6 cooled 6 melts of about 100 atoms (starting temperature 1600 to 1800 K) at 18 to 60 K/ps, with its pressure corrected to DFT's, to 45% of their starting temperature, and then to 300 K in a few ps. VASP, in r²SCAN at one k-point, without spin, then relaxed each glass's atoms and volume at 0 K. So fast a quench leaves more disorder than a real glass has, and the composition may really crystallise or unmix.", "caution": "Some of these results are doubtful; see the notes after them.", "cell": "Number 1 of 6. One cell's values scatter about the glass's.", "atoms_in_the_cell": {"Ca": 70, "La": 10, "Ti": 20}, "structure": {"method": "A learned potential's quench, relaxed in r²SCAN by VASP.", "cubic_cell_side_angstrom": 15.581, "positions_angstrom": {"Ca": [[10.69, 6.61, 14.98], [6.94, 7.96, 9.66], [6.76, 13.95, 8.17], [6.9, 5.57, 0.29], [12.56, 7.36, 5.68], [1.18, 0.94, 3.45], [13.39, 8.58, 12.73], [11.61, 11.22, 14.53], [12.92, 10.83, 6.73], [12.88, 14.06, 12.69], [0.9, 4.02, 1.69], [1.06, 11.43, 7.34], [3.31, 14.03, 5.88], [0.53, 5.72, 11.49], [4.66, 10.62, 0.45], [13.89, 5.33, 8.46], [5.42, 10.73, 6.92], [12.73, 1.59, 7.47], [8.72, 7.16, 6.49], [3.09, 9.02, 9.68], [5.92, 11.31, 11.21], [14.41, 2.25, 10.54], [15.38, 13.97, 15.35], [4.6, 5.36, 11.04], [8.95, 10.77, 8.52], [2.98, 4.81, 14.28], [14.54, 14.56, 5.65], [6.23, 8.1, 3.46], [9.53, 10.65, 4.77], [15.41, 3.94, 5.38], [8.47, 5.46, 11.93], [14.77, 6.29, 15.1], [15.42, 7.72, 3.05], [14.99, 11.78, 3.54], [7.31, 4.17, 4.08], [6.54, 12.18, 3.23], [10.68, 13.93, 7.37], [8.05, 1.68, 10.62], [7.66, 12.47, 14.53], [5.79, 8.15, 13.46], [0.85, 7.7, 6.59], [3.14, 13.39, 9.72], [10.31, 4.15, 8.86], [0.1, 10.35, 0.14], [8.47, 9.48, 0.78], [2.22, 4.58, 8.38], [9.26, 13.66, 11.4], [9.24, 9.39, 12.35], [12.06, 11.23, 10.46], [4.7, 7.1, 6.83], [3.01, 12.69, 13.62], [2.06, 8.63, 13.15], [12.32, 5.04, 12.12], [2.92, 9.92, 4.09], [2.36, 0.93, 15.24], [9.87, 6.76, 2.99], [4.71, 1.33, 9.06], [8.35, 1.39, 6.58], [11.16, 7.76, 9.44], [1.13, 0.94, 7.98], [3.04, 7.46, 1.01], [2.62, 13.29, 2.22], [6.0, 0.12, 3.91], [3.94, 2.58, 5.68], [4.6, 2.97, 1.81], [6.64, 4.34, 8.05], [14.23, 13.8, 9.15], [12.18, 9.73, 2.28], [3.08, 5.69, 4.1], [5.42, 14.94, 0.37]], "La": [[0.73, 15.07, 11.84], [11.01, 3.86, 5.24], [14.94, 8.99, 9.62], [5.59, 15.09, 12.34], [5.93, 2.58, 13.47], [14.81, 2.38, 14.1], [11.11, 1.71, 12.6], [0.13, 11.42, 11.58], [12.99, 4.8, 2.47], [2.55, 2.09, 11.82]], "Ti": [[8.89, 1.24, 3.08], [10.31, 1.37, 0.1], [10.4, 14.17, 15.27], [10.98, 0.55, 4.79], [13.36, 1.7, 4.07], [7.7, 1.83, 0.6], [13.83, 14.97, 2.51], [13.86, 1.86, 1.47], [12.55, 13.13, 1.33], [11.86, 13.36, 4.04], [11.36, 2.35, 2.5], [12.69, 0.03, 15.53], [9.23, 14.24, 4.14], [11.11, 15.2, 2.23], [8.38, 0.52, 13.87], [9.11, 3.23, 14.3], [9.57, 3.85, 1.25], [10.0, 12.62, 2.02], [8.38, 14.71, 1.54], [11.93, 3.43, 15.33]]}}, "density": {"method": "The volume that VASP's r²SCAN gave after the learned potential's quench.", "known_error": "Against 31 measured amorphous metals it was 3% high on average, and its root-mean-square error in a change was 9%.", "g_per_cm3": 2.26}, "resistivity": {"method": "Calculated by the Kubo–Greenwood formula, in r²SCAN without spin, by our plane-wave PAW DFT code, at 500 eV on a shifted 3×3×3 mesh. The formula's delta function is broadened to a half-width of 0.1 eV at 1/e of its height. The conductivity is averaged over the axes. The structure is VASP's relaxed one, with no thermal motion, so the temperature enters only by the Fermi function. Spin–orbit coupling, localisation beyond the cell, and a real sample's impurities, voids and surfaces are left out.", "known_error": "It narrowly missed our bar on 93 measured amorphous metals with under 40% of Mn, Fe and Co. It was about 10% low on average, and the root-mean-square error of the logarithm was 26% (32% among films), against 53% for one constant. By a split made afterwards, the 71 that are based on transition metals give 21% against 28%, with 83% of clearly different pairs in the right order, where our bar is 85%. All ten that measure over 300 µΩ cm came out at 0.4 to 0.7 of that. Only one of the 93 held nitrogen, and none was a boride or phosphide of an early transition metal.", "cautions": ["Some of these results are doubtful; see the notes after them."], "at_300_k_microohm_cm": 133.0, "at_other_broadenings_microohm_cm": {"0.05 eV": 135.0, "0.2 eV": 139.0, "0.4 eV": 163.0}, "notes_on_the_results": {"cautions": ["In this cell, Bragg reflections are stronger than in most of our glasses, and such partial order can lower the resistivity.", "In this cell, the program found no broadening at which the conductivity is level at 300 K.", "Among the checked alloys that were calculated at 100 to 200 µΩ cm, one constant did as well as this method (22%), so a small difference from another such alloy may not be real."]}}, "density_of_states": {"method": "Our sums over the same levels, in r²SCAN without spin, by our plane-wave PAW DFT code, each broadened by exp(−x²/s²) with s = 0.15 eV, and counting both spins.", "known_error": "It wasn't checked against measurements. A measured Sommerfeld coefficient is larger than the bare one, by the electrons' coupling to vibrations and spins.", "at_the_fermi_level_per_ev_and_atom": 1.3}, "notes_on_the_results": {"caution": ["Some or all of this alloy's cells have partly unmixed, into domains about as wide as a cell. So the values can depend on the cell's size, and needn't be a uniform glass's."]}, "run_times": ["r²SCAN ground state and Kubo–Greenwood sums in our DFT code (100 atoms): 251 s on 60 vCPUs (AMD EPYC)."]}